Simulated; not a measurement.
{"formula": "CaCo2F6", "space_group": "P-31m", "property": "band gap and magnetic moments under pressure", "method": {"name": "r²SCAN+U (U = 2.3 eV on Co), from cells of slightly less and more volume with the shape and atoms relaxed, at 0 K", "program": "dft", "known_error": "In our tests of r²SCAN on nine mostly stiff crystals without moments, the gap's dE/d ln V was on average 1.0 eV from the measured one and its dE/dP 7 meV per GPa, though a soft crystal's error per GPa can be many times that, and those tests say nothing of a magnet's slopes."}, "notes": ["The remaining notes are on the crystal's structure and ground state.", "In our tests on five chlorides and bromides, the gap in r²SCAN with a U was up to 1.5 eV too narrow. We have tested no fluoride, whose gap may be several eV too narrow.", "r²SCAN+U can choose the wrong magnetic order, or give one to a crystal that really has none."], "caution": "Some of these results are doubtful; see the notes after them.", "values": {"gap_slope_with_pressure_meV_per_GPa": -11.2, "gap_slope_with_log_volume_eV": 0.9, "least_direct_gap_slope_with_log_volume_eV": 0.9, "log_moment_slope_with_log_volume": 0.0, "hydrostatic_bulk_modulus_GPa": 80.6}, "structure": {"cell": {"a": 5.313, "c": 4.817}, "sites": [["Ca", "1a", 0, 0, 0], ["Co", "2d", "1/3", "2/3", 0.5], ["F", "6k", 0.3475, 0, 0.2757]], "relaxed_in": "r²SCAN+U (U = 2.3 eV on Co)", "starting_structure": "a calculated one from the Alexandria database"}, "ground_state": {"method": "r²SCAN+U", "program": "dft", "energy_above_hull_meV_per_atom": 26, "band_gap_eV": 3.94, "magnetic_order": "ferromagnetic", "kind_of_order_is_decided_in_this_method": false}, "notes_on_the_results": {"notes": ["With 2% less and more volume (steps of 0.02 in ln V), and the shape and atoms relaxed, in the same magnetic order, the pressure changes by +1.67 and −1.55 GPa, which is a bulk modulus of 80.6 GPa. Each 1% of volume changes a by 0.18% and c by 0.64%.", "The r²SCAN+U gap changes by −19 meV when squeezed and by +18 meV when stretched, so dE/d ln V is 0.90 eV and dE/dP is −11.2 meV per GPa.", "The gap stays direct, so the least direct gap has nearly the same slope.", "The integral of the spin density's size, which is 0.67 μB per atom, changes by +0.01% when squeezed and by −0.01% when stretched, so d ln m/d ln V is 0.00. The net moment doesn't change.", "A slope of under 1 eV in the volume is within the method's error, so even its sign is unsure.", "The remaining notes are on the crystal's structure and ground state.", "The magnetic order is undecided, since the lowest states are too close to rank with confidence.", "The gap depends on the order: in r²SCAN+U and on the same k-points, another state, with opposed spins and no net moment, has a gap that is 0.05 eV wider."]}, "run_times": {"this_property": ["r²SCAN+U relaxation in a fixed cell, 5 runs (9 atoms, 392 k-points, spin-polarised): from 10 s (1 step) to 17 s (4 steps) on 16 vCPUs (AMD EPYC), summing to 62 s.", "r²SCAN+U single point with band energies, 3 runs (9 atoms, 392 k-points, bands at 39 k-points, spin-polarised): 19 to 21 s each on 4 vCPUs (AMD EPYC), summing to 60 s.", "Together these used 21 vCPU-minutes."]}}